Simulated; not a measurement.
{"formula": "Ba3Mn2RuO9", "space_group": "R3m", "property": "electric field gradients and quadrupole couplings", "method": {"name": "r²SCAN+U (U = 1.7 eV on Mn)", "program": "dft", "known_error": "In our tests on 74 crystals, none a known magnet or with a U, 83 quadrupole couplings lay typically 10% from the measured ones, but small ones can be far off, and in four salts with nearly degenerate d orbitals Fe's Mössbauer splittings were mostly 1.6 to 3 times too large."}, "notes": ["The gradients are for atoms at rest. Vzz is the tensor's principal value of largest size. A coupling is the size of eQVzz/h, for the isotope's tabulated quadrupole moment Q (Stone, IAEA, INDC(NDS)-0833, 2021). A site's number counts its element's sites in the structure's order.", "The remaining notes are on the crystal's structure and ground state.", "r²SCAN+U can choose the wrong magnetic order, or give one to a crystal that really has none."], "caution": "The crystal's structure or ground state is in some doubt; see the notes after the results.", "values": {"sites": {"Ba1": {"Vzz_1e21_V_per_m2": 7.13, "asymmetry": 0.42, "isotope": "137Ba", "quadrupole_coupling_size_MHz": 40.7, "highest_NQR_line_MHz": 21.0}, "Ba2": {"Vzz_1e21_V_per_m2": 8.42, "asymmetry": 0.37, "isotope": "137Ba", "quadrupole_coupling_size_MHz": 48.1, "highest_NQR_line_MHz": 24.6}, "Ba3": {"Vzz_1e21_V_per_m2": 5.73, "asymmetry": 0.09, "isotope": "137Ba", "quadrupole_coupling_size_MHz": 32.7, "highest_NQR_line_MHz": 16.4}, "Mn1": {"Vzz_1e21_V_per_m2": -1.47, "asymmetry": 0.02, "Vzz_axis": "at 48° to its shortest bond (to O)", "isotope": "55Mn", "quadrupole_coupling_size_MHz": 11.7, "highest_NQR_line_MHz": 3.51}, "Mn2": {"Vzz_1e21_V_per_m2": -0.71, "asymmetry": 0.64, "Vzz_axis": "towards a neighbouring O", "isotope": "55Mn", "quadrupole_coupling_size_MHz": 5.65, "highest_NQR_line_MHz": 1.58}, "Ru": {"Vzz_1e21_V_per_m2": 17.5, "asymmetry": 0.28, "isotope": "101Ru", "quadrupole_coupling_size_MHz": 194, "highest_NQR_line_MHz": 57.4}, "O1": {"Vzz_1e21_V_per_m2": -8.15, "asymmetry": 0.23, "isotope": "17O", "quadrupole_coupling_size_MHz": 5.04, "highest_NQR_line_MHz": 1.5}, "O2": {"Vzz_1e21_V_per_m2": 10.5, "asymmetry": 0.29, "isotope": "17O", "quadrupole_coupling_size_MHz": 6.48, "highest_NQR_line_MHz": 1.91}, "O3": {"Vzz_1e21_V_per_m2": -8.81, "asymmetry": 0.26, "isotope": "17O", "quadrupole_coupling_size_MHz": 5.45, "highest_NQR_line_MHz": 1.61}}}, "structure": {"cell": {"a": 5.711, "c": 21.327}, "sites": [["Ba", "3a", 0, 0, 0], ["Ba", "3a", 0, 0, 0.217], ["Ba", "3a", 0, 0, 0.4371], ["Mn", "3a", 0, 0, 0.7204], ["Mn", "3a", 0, 0, 0.8366], ["Ru", "3a", 0, 0, 0.6014], ["O", "9b", 0.1466, 0.8534, 0.7776], ["O", "9b", 0.1706, 0.8294, 0.5508], ["O", "9b", 0.1831, 0.8169, 0.3302]], "relaxed_in": "r²SCAN+U (U = 1.7 eV on Mn)", "starting_structure": "a calculated one from the Materials Project"}, "ground_state": {"method": "r²SCAN+U", "program": "dft", "energy_above_hull_meV_per_atom": 12, "magnetic_order": "antiferromagnetic", "kind_of_order_is_decided_in_this_method": false}, "notes_on_the_results": {"notes": ["By Löwdin's projections, Mn1's d orbitals hold 5.07 electrons, and dxy + dx²−y² − (dxz + dyz)/2 − dz² is −0.01, with z along the axis of Vzz; Mn2's d orbitals hold 5.03 electrons, and dxy + dx²−y² − (dxz + dyz)/2 − dz² is −0.02, with z along the axis of Vzz. These counts move charge from anions to cations, so they compare only between sites with like neighbours, and to about 0.03 electron. A positive imbalance makes Vzz more positive, but uneven p orbitals, which aren't counted, often outweigh it.", "The gradients are those of the magnetic state, whose order, uneven filling of the orbitals or slight distortion can give a site a gradient or an asymmetry that the structure's symmetry forbids. Where it makes a site's atoms differ, the largest is given. Vzz runs from +9.0 to +10.5 at O2 and from −8.81 to −7.37 at O3. An NQR line leaves out the hyperfine field of that order, which would split it.", "The remaining notes are on the crystal's structure and ground state.", "The magnetic order is in doubt, since the runs that ranked the orders may have filled the orbitals differently.", "In its magnetic order, a distortion strains the crystal by up to 0.7% and shifts atoms by up to 0.03 Å, which is averaged out in the structure that is given.", "The electrons with a U may settle in several states, and this is the lowest that a search found in this cell.", "The crystal has moments on Ru, which has no U, and in our tests on such compounds the gap in r²SCAN+U was typically a third of HSE06's.", "The ground state leaves out spin–orbit coupling, which is strong on Ru, and can change or remove the moments, and with them the order and any gap."]}, "run_times": {"this_property": ["r²SCAN+U single point with electric field gradients (30 atoms, 100 k-points, spin-polarised): 84 s on 16 vCPUs (AMD EPYC).", "r²SCAN+U single point (30 atoms, 100 k-points, spin-polarised): 97 s on 16 vCPUs (AMD EPYC).", "Together these used 48 vCPU-minutes."]}}